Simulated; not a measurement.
{"material": "amorphous SiO₂/largely crystalline HfO₂ with an oxide layer of 50% Dy and 50% Ta", "family": "dipole layers between amorphous silica and largely crystalline hafnia", "design": {"dopant": "Ta", "codopant": "Dy", "share": 50}, "added_cations_1e14_per_cm2": {"Dy": 3.63, "Ta": 3.63}, "method": "Learned potentials made this structure. NEP89 quenched the two films, and PET-MAD relaxed them, and then, with every mass set to 25 u, melted the middle of the stack at 5000 K, held it at 3200 K for 4.5 ps, cooled it to 1400 K in 9 ps and then to 100 K, and relaxed it. r²SCAN in our DFT code at 500 eV (PAW, Γ point, dipole correction) then relaxed it for up to 12 steps, towards 0.12 eV/Å. Atoms tagged 0 stayed where the potentials put them, and those tagged 2 moved as one body. The undoped stacks' and crystalline oxides' values were calculated beforehand in our DFT code, with the same PAW files. A threshold shift is the vacuum step of a blank, which is the same stack with a layer of HfO₂, less this stack's. The learned potential is poor for open 4f shells, so it melted Y in place of Dy, and only the DFT relaxation tells the two apart. There Dy is trivalent, with its 4f electrons held in the core, so their levels are left out of the gap.", "check_against_measurements": "This method missed its check: for six elements, differences between mean shifts were 0.32 V off, where 0.25 was allowed and predicting no change gives 0.44. That supports a large change's direction, and not its size. The other quantities are unchecked. Measured with Dy alone, in other stacks: about −0.25 V from a 1 nm cap, of which an unknown share reached the interface (Van Elshocht et al., Journal of Vacuum Science and Technology B 27, 209, 2009).", "limits": "There is no silicon channel, gate metal or fixed charge, and the layer was put at the interface by hand. The potentials have no explicit long-range electrostatics. PET-MAD's energies favour large dipoles more than r²SCAN's do, so it probably exaggerates differences between layers. The slab's free faces can set its gap. The melt's height is fixed by an assumed volume for each oxide, which the added thickness mostly repeats.", "note": "This is one small glass. Its step scatters from glass to glass by 0.6 to 1.2 V, depending on the layer, so only the mean of many is a prediction. A state's shares are as our DFT code divides it among the atoms, and another division would give other shares.", "caution": "Some of these results are doubtful; see the notes after them.", "zero_of_the_shifts": "The blank only adds HfO₂ to HfO₂, which should shift nothing, yet its vacuum step lies 0.26 ± 0.05 V from that of the stack with no layer, for an unknown cause. So the zero of these shifts is unsure by about that much, and those from the blank were mostly more negative than the measured ones. This layer's mean shift is negative from the blank and positive from the stack with no layer, so the calculation doesn't show which way it moves a threshold.", "threshold_shift_of_all_cells_V": {"mean": -0.116, "standard_error": 0.074, "cells": 128, "mean_from_the_stack_with_no_layer": 0.149}, "r2SCAN": {"vacuum_step_hafnia_less_silica_eV": -2.055, "slab_gap_eV": 4.21, "highest_filled_state_shares": {"Si": 0.01, "O": 0.94, "Hf": 0.01, "Ta": 0.03, "Dy": 0.01}, "lowest_empty_state_shares": {"Si": 0.0, "O": 0.39, "Hf": 0.33, "Ta": 0.26, "Dy": 0.02}, "threshold_shift_V": 0.682, "largest_force_left_eV_per_angstrom": 4.556, "dopants": {"Dy": {"effective_coordination_number": 6.02, "oxygen_bond_angstrom": 2.308, "share_of_its_oxygens_on_Si": 0.17, "share_of_its_oxygens_on_Hf": 0.78}, "Ta": {"effective_coordination_number": 4.67, "oxygen_bond_angstrom": 1.928, "share_of_its_oxygens_on_Si": 0.33, "share_of_its_oxygens_on_Hf": 0.44}}, "Si_O_Si_bridges": 42, "oxygens_on_one_Si": 12, "O_O_bonds": 0}, "structure_from_the_learned_potentials": {"cell_angstrom": [10.5, 10.5, 29.0], "elements": "Si Si Si O Si O Si O O O O Si Si Si Si O O Si O Si Si O O Si O Si O O Si O O Si O Si O Si Si O Si Si Si O O O O O O O O Si O O O O Si O O O O O O O O O O O O O O O O O O Hf Hf O O O O O O O O O Hf O O O O O O O O Hf O O O Hf O Hf O O Hf O Hf Hf Hf O O O Hf O O Hf Hf O O Hf O O Hf Hf O O O Hf Hf O O Hf Hf O Hf O O O O Hf Hf O O Hf O O Ta O Ta O O O O Ta O O O Dy Dy O O O O O O O Dy O Ta Dy", "tags": "101111000111011101011101101001101000010001110000010101001001000001010111211112112111222122212111221211221122222222112222112121111211212112121221111111111111111111111111", "positions_angstrom": [[4.518, 6.372, 10.258], [4.583, 10.281, 5.932], [5.471, 8.1, 12.533], [0.527, 0.803, 10.912], [8.528, 8.273, 11.698], [8.434, 3.974, 9.863], [7.96, 3.932, 8.318], [3.571, 0.845, 5.174], [2.392, 4.998, 7.436], [5.517, 5.375, 16.14], [5.798, 6.927, 9.437], [8.915, 5.604, 13.349], [2.43, 1.911, 5.691], [2.64, 8.917, 15.974], [4.971, 3.179, 10.304], [2.799, 0.621, 9.522], [4.439, 0.126, 7.535], [3.562, 2.97, 13.036], [9.932, 1.533, 7.191], [7.95, 3.36, 11.284], [9.42, 0.715, 11.073], [4.445, 7.316, 11.55], [4.771, 2.489, 8.713], [1.633, 10.262, 10.294], [4.803, 4.781, 10.336], [3.667, 1.329, 8.337], [3.132, 6.522, 9.498], [2.744, 3.464, 5.263], [8.448, 7.494, 6.489], [4.422, 3.394, 18.226], [3.065, 10.43, 15.62], [3.612, 7.319, 6.22], [2.353, 4.018, 13.303], [7.721, 10.218, 5.751], [0.664, 5.128, 5.571], [2.115, 6.365, 8.268], [6.062, 6.389, 7.958], [6.436, 2.836, 10.927], [2.249, 4.91, 5.812], [8.604, 1.15, 8.044], [9.87, 1.815, 5.587], [3.916, 2.694, 11.451], [0.774, 9.162, 9.392], [9.159, 7.784, 10.291], [9.361, 3.34, 5.25], [0.924, 1.578, 5.122], [7.606, 2.42, 7.86], [9.434, 7.773, 7.767], [8.337, 8.736, 5.449], [10.282, 7.864, 9.129], [4.711, 6.505, 7.098], [5.107, 1.829, 16.15], [7.852, 10.403, 7.364], [6.906, 8.294, 11.813], [9.651, 4.77, 5.993], [9.295, 4.494, 7.566], [0.689, 6.521, 9.006], [6.132, 10.405, 5.406], [3.072, 6.178, 5.163], [8.819, 2.062, 11.761], [4.128, 8.732, 5.633], [7.008, 7.414, 7.183], [8.808, 6.131, 5.659], [6.715, 4.896, 7.948], [2.352, 7.602, 7.229], [2.371, 9.584, 11.552], [8.712, 0.802, 5.008], [3.004, 8.257, 14.508], [2.51, 1.845, 7.318], [8.829, 0.713, 9.562], [10.454, 5.152, 13.585], [0.871, 9.954, 14.019], [8.666, 1.607, 23.919], [3.202, 6.812, 19.829], [5.825, 5.075, 18.383], [2.109, 5.045, 19.994], [6.779, 3.396, 17.428], [8.636, 3.358, 21.965], [9.778, 6.974, 18.317], [9.642, 3.263, 18.256], [0.982, 8.593, 23.992], [4.563, 8.659, 20.24], [4.702, 6.684, 18.465], [1.635, 0.055, 18.819], [4.791, 5.095, 22.449], [8.67, 8.6, 23.928], [8.634, 10.347, 21.973], [1.725, 3.564, 16.006], [5.911, 3.349, 22.152], [3.421, 1.6, 23.931], [8.639, 6.858, 21.963], [1.816, 6.926, 18.371], [0.666, 6.852, 22.163], [8.502, 3.374, 19.877], [7.246, 1.647, 19.738], [9.752, 5.097, 20.273], [3.422, 8.591, 23.919], [7.38, 6.849, 23.545], [4.348, 0.147, 18.217], [10.046, 5.104, 22.45], [8.107, 4.56, 12.367], [6.001, 8.392, 15.889], [7.375, 3.353, 23.545], [3.387, 6.829, 21.971], [8.41, 6.816, 19.768], [3.305, 10.23, 19.911], [10.046, 8.598, 22.462], [3.381, 10.352, 21.974], [3.382, 3.34, 21.965], [3.42, 5.086, 23.925], [10.047, 1.601, 22.457], [0.98, 1.602, 23.987], [0.977, 5.101, 23.983], [7.378, 10.351, 23.553], [0.687, 8.586, 18.734], [2.068, 8.552, 20.214], [0.659, 3.351, 22.166], [2.131, 10.347, 23.562], [6.231, 8.596, 23.977], [0.66, 10.348, 22.179], [5.763, 1.657, 18.312], [3.289, 3.45, 19.899], [6.226, 5.1, 23.974], [4.369, 1.61, 20.292], [8.667, 5.108, 23.916], [8.851, 6.655, 16.369], [2.912, 10.047, 13.384], [2.986, 5.924, 15.262], [9.786, 1.56, 20.307], [2.13, 6.843, 23.556], [0.194, 1.489, 18.395], [1.844, 2.682, 18.64], [4.79, 1.6, 22.455], [9.778, 8.602, 20.338], [6.228, 1.606, 23.978], [0.535, 1.091, 16.437], [7.301, 8.606, 19.69], [4.798, 8.595, 22.452], [8.366, 10.284, 19.839], [5.906, 10.35, 22.168], [6.864, 0.137, 17.522], [2.13, 3.347, 23.554], [5.912, 6.845, 22.154], [4.639, 5.0, 20.303], [1.473, 4.918, 14.795], [9.607, 10.198, 18.294], [4.671, 6.976, 15.433], [4.957, 9.529, 13.126], [1.156, 8.892, 16.63], [4.81, 3.534, 13.972], [7.346, 6.547, 17.86], [6.007, 3.404, 15.486], [9.243, 8.43, 15.814], [8.671, 0.262, 14.858], [7.266, 2.453, 14.712], [6.631, 0.09, 15.308], [2.826, 1.81, 16.59], [3.154, 1.526, 13.63], [0.137, 5.678, 16.173], [8.132, 5.656, 14.783], [5.472, 6.99, 13.754], [8.986, 7.15, 12.778], [7.253, 4.978, 19.837], [3.722, 8.146, 16.864], [0.671, 5.018, 18.312], [8.998, 9.841, 11.862], [10.254, 10.073, 15.456], [5.694, 8.677, 18.09]]}, "structure_after_r2SCAN": {"cell_angstrom": [10.5, 10.5, 29.0], "elements": "Si Si Si O Si O Si O O O O Si Si Si Si O O Si O Si Si O O Si O Si O O Si O O Si O Si O Si Si O Si Si Si O O O O O O O O Si O O O O Si O O O O O O O O O O O O O O O O O O Hf Hf O O O O O O O O O Hf O O O O O O O O Hf O O O Hf O Hf O O Hf O Hf Hf Hf O O O Hf O O Hf Hf O O Hf O O Hf Hf O O O Hf Hf O O Hf Hf O Hf O O O O Hf Hf O O Hf O O Ta O Ta O O O O Ta O O O Dy Dy O O O O O O O Dy O Ta Dy", "tags": "101111000111011101011101101001101000010001110000010101001001000001010111211112112111222122212111221211221122222222112222112121111211212112121221111111111111111111111111", "positions_angstrom": [[4.492, 6.21, 10.28], [4.583, 10.281, 5.932], [5.514, 7.717, 12.645], [0.541, 0.64, 10.952], [8.589, 8.143, 11.7], [8.522, 3.919, 9.822], [7.96, 3.932, 8.318], [3.571, 0.845, 5.174], [2.392, 4.998, 7.436], [5.88, 4.56, 16.004], [5.776, 6.797, 9.479], [9.127, 5.461, 13.178], [2.43, 1.911, 5.691], [2.73, 8.345, 15.692], [5.032, 3.044, 10.306], [2.772, 0.62, 9.497], [4.439, 0.126, 7.535], [3.616, 2.511, 13.001], [9.932, 1.533, 7.191], [8.043, 3.287, 11.224], [9.426, 0.614, 11.059], [4.455, 7.069, 11.627], [4.771, 2.489, 8.713], [1.637, 10.181, 10.207], [4.716, 4.616, 10.41], [3.667, 1.329, 8.337], [3.137, 6.462, 9.499], [2.744, 3.464, 5.263], [8.448, 7.494, 6.489], [4.772, 2.652, 17.942], [3.179, 9.892, 15.474], [3.612, 7.319, 6.22], [2.589, 3.763, 13.13], [7.721, 10.218, 5.751], [0.664, 5.128, 5.571], [2.115, 6.365, 8.268], [6.062, 6.389, 7.958], [6.537, 2.778, 10.855], [2.249, 4.91, 5.812], [8.604, 1.15, 8.044], [9.87, 1.815, 5.587], [4.15, 2.316, 11.494], [0.752, 9.156, 9.276], [9.16, 7.74, 10.253], [9.361, 3.34, 5.25], [0.924, 1.578, 5.122], [7.606, 2.42, 7.86], [9.434, 7.773, 7.767], [8.337, 8.736, 5.449], [10.289, 7.843, 9.1], [4.711, 6.505, 7.098], [5.719, 0.806, 16.045], [7.852, 10.403, 7.364], [6.98, 7.972, 11.992], [9.651, 4.77, 5.993], [9.295, 4.494, 7.566], [0.692, 6.501, 9.011], [6.132, 10.405, 5.406], [3.072, 6.178, 5.163], [8.889, 1.995, 11.728], [4.128, 8.732, 5.633], [7.008, 7.414, 7.183], [8.808, 6.131, 5.659], [6.715, 4.896, 7.948], [2.352, 7.602, 7.229], [2.422, 9.359, 11.34], [8.712, 0.802, 5.008], [2.637, 7.787, 14.186], [2.51, 1.845, 7.318], [8.856, 0.674, 9.546], [10.629, 4.876, 13.308], [0.806, 9.629, 13.842], [8.928, 0.888, 23.666], [3.454, 6.099, 19.529], [6.147, 4.341, 18.202], [2.374, 4.346, 19.642], [7.19, 2.665, 17.344], [8.898, 2.639, 21.712], [10.03, 6.377, 18.094], [9.976, 2.617, 18.046], [1.243, 7.874, 23.74], [4.823, 7.828, 20.038], [4.886, 5.919, 17.961], [1.918, -0.579, 18.738], [5.052, 4.376, 22.196], [8.931, 7.88, 23.676], [8.895, 9.627, 21.72], [1.751, 3.26, 15.763], [6.172, 2.629, 21.9], [3.682, 0.88, 23.678], [8.901, 6.138, 21.711], [2.093, 6.304, 18.056], [0.928, 6.132, 21.911], [8.764, 2.665, 19.613], [7.51, 0.97, 19.557], [10.045, 4.407, 20.022], [3.684, 7.871, 23.666], [7.642, 6.129, 23.293], [4.779, -0.74, 18.089], [10.308, 4.384, 22.198], [8.175, 4.54, 12.232], [6.48, 7.484, 15.993], [7.636, 2.634, 23.292], [3.649, 6.11, 21.718], [8.717, 6.11, 19.589], [3.6, 9.494, 19.677], [10.308, 7.879, 22.209], [3.642, 9.633, 21.722], [3.643, 2.62, 21.713], [3.682, 4.367, 23.672], [10.308, 0.882, 22.205], [1.241, 0.882, 23.735], [1.238, 4.382, 23.73], [7.639, 9.631, 23.3], [0.965, 7.964, 18.503], [2.372, 7.82, 19.966], [0.92, 2.632, 21.914], [2.393, 9.627, 23.31], [6.492, 7.877, 23.724], [0.921, 9.629, 21.926], [6.014, 0.865, 18.166], [3.568, 2.757, 19.608], [6.487, 4.38, 23.722], [4.618, 0.908, 20.034], [8.928, 4.388, 23.663], [8.964, 6.339, 16.222], [2.853, 9.59, 13.226], [3.281, 5.442, 15.154], [10.055, 0.872, 20.046], [2.391, 6.124, 23.303], [0.59, 0.899, 18.192], [2.232, 2.051, 18.277], [5.051, 0.881, 22.202], [10.099, 7.946, 20.083], [6.489, 0.887, 23.725], [0.876, 0.656, 16.22], [7.635, 7.876, 19.622], [5.06, 7.875, 22.2], [8.637, 9.624, 19.475], [6.167, 9.63, 21.916], [7.304, -0.714, 17.678], [2.392, 2.628, 23.301], [6.174, 6.126, 21.902], [4.9, 4.338, 20.006], [1.618, 4.662, 14.573], [9.956, 9.611, 17.952], [4.98, 6.226, 15.541], [4.987, 9.098, 13.304], [1.277, 8.364, 16.438], [4.698, 2.707, 14.264], [7.613, 5.851, 17.787], [6.249, 2.649, 15.476], [9.064, 8.205, 15.666], [8.846, 0.175, 15.06], [7.515, 2.567, 14.198], [7.086, -0.942, 15.345], [3.083, 1.469, 15.96], [2.92, 1.135, 13.529], [0.316, 5.396, 15.899], [8.385, 5.482, 14.619], [5.554, 6.524, 13.791], [9.264, 7.038, 12.705], [7.521, 4.264, 19.708], [3.949, 7.628, 16.465], [0.891, 4.421, 17.948], [8.907, 9.758, 11.845], [10.383, 9.725, 15.398], [6.063, 7.886, 18.105]]}, "notes_on_the_results": {"known_limit": "Where our DFT code holds a lanthanide's 4f shell in the core, it uses pslibrary's PAW files with an added f projector. That projector was set by agreement with VASP, so a repeat in VASP isn't wholly independent. "}, "run_times": ["melt and quench of 2 cells with the learned potential PET-MAD, 64 runs (168 atoms): 2,017 to 6,355 s each on 4 vCPUs (AMD EPYC, Intel Xeon).", "r²SCAN relaxation in our DFT code, 128 runs (168 atoms): 111 to 1,017 s each on 16 vCPUs (AMD EPYC, Intel Xeon).", "HSE06 single point in our DFT code, 4 runs (168 atoms): 610 to 1,222 s each on 16 vCPUs (AMD EPYC, Intel Xeon)."]}